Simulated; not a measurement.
{"material": "amorphous SiO₂/largely crystalline HfO₂ with an oxide layer of 75% Ti and 25% C", "family": "dipole layers between amorphous silica and largely crystalline hafnia", "design": {"dopant": "Ti", "codopant": "C", "share": 25}, "added_cations_1e14_per_cm2": {"C": 1.81, "Ti": 5.44}, "method": "Learned potentials made this structure. NEP89 quenched the two films, and PET-MAD relaxed them, and then, with every mass set to 25 u, melted the middle of the stack at 5000 K, held it at 3200 K for 4.5 ps, cooled it to 1400 K in 9 ps and then to 100 K, and relaxed it. r²SCAN at 500 eV (PAW, Γ point, dipole correction) then relaxed it for up to 12 steps, towards 0.12 eV/Å. Atoms tagged 0 stayed where the potentials put them, and those tagged 2 moved as one body. The undoped stacks' and crystalline oxides' values were calculated beforehand in the DFT code, with the same PAW files. A threshold shift is the vacuum step of a blank, which is the same stack with a layer of HfO₂, less this stack's. In trials with C alone, no chain of bonds joined the silica to the hafnia in 12 of 16 cells. The shift of such a cell is that of two separate faces with the oxide between them, and not of a bonded gate stack. About half of the carbon was free CO₂.", "check_against_measurements": "This method missed its check: for six elements, differences between mean shifts were 0.32 V off, where 0.25 was allowed and predicting no change gives 0.44. That supports a large change's direction, and not its size. The other quantities are unchecked. No measured shift was compared for C. Measured with Ti alone, in other stacks: about +0.25 V for 1 nm of its oxide (Maeng et al., Applied Physics Letters 96, 082905, 2010).", "limits": "There is no silicon channel, gate metal or fixed charge, and the layer was put at the interface by hand. The potentials have no explicit long-range electrostatics. PET-MAD's energies favour large dipoles more than r²SCAN's do, so it probably exaggerates differences between layers. The slab's free faces can set its gap. The melt's height is fixed by an assumed volume for each oxide, which the added thickness mostly repeats.", "note": "This is one small glass. Its step scatters from glass to glass by 0.6 to 1.2 V, depending on the layer, so only the mean of many is a prediction. A state's shares are as the DFT code divides it among the atoms, and another division would give other shares.", "zero_of_the_shifts": "The blank only adds HfO₂ to HfO₂, which should shift nothing, yet its vacuum step lies 0.26 ± 0.05 V from that of the stack with no layer, for an unknown cause. So the zero of these shifts is unsure by about that much, and those from the blank were mostly more negative than the measured ones. This layer's mean shift is negative from the blank and positive from the stack with no layer, so the calculation doesn't show which way it moves a threshold.", "threshold_shift_of_all_cells_V": {"mean": -0.143, "standard_error": 0.059, "cells": 124, "mean_from_the_stack_with_no_layer": 0.131}, "r2SCAN": {"vacuum_step_hafnia_less_silica_eV": -2.054, "slab_gap_eV": 3.332, "highest_filled_state_shares": {"O": 0.96, "Si": 0.04, "Hf": 0.0, "Ti": 0.0, "C": 0.0}, "lowest_empty_state_shares": {"O": 0.21, "Si": 0.0, "Hf": 0.05, "Ti": 0.74, "C": 0.0}, "threshold_shift_V": 0.193, "largest_force_left_eV_per_angstrom": 0.055, "dopants": {"C": {"effective_coordination_number": 2.47, "oxygen_bond_angstrom": 1.218, "share_of_its_oxygens_on_Si": 0.0, "share_of_its_oxygens_on_Hf": 0.4}, "Ti": {"effective_coordination_number": 4.12, "oxygen_bond_angstrom": 1.854, "share_of_its_oxygens_on_Si": 0.32, "share_of_its_oxygens_on_Hf": 0.52}}, "Si_O_Si_bridges": 44, "oxygens_on_one_Si": 8, "O_O_bonds": 0}, "structure_from_the_learned_potentials": {"cell_angstrom": [10.5, 10.5, 29.0], "elements": "O O O O Si O Si O O O O O Si O O Si Si Si O Si Si O O O Si O Si O O Si O O O Si O O O O O Si Si O O Si O O O O O Si Si O O O O O O Si Si O Si O O O Si Si O O Si O O Si O Hf Hf O O O O O O O O O O O O Hf O O Hf Hf O O O Hf Hf O O Hf O Hf Hf O Hf Hf Hf Hf O O Hf O Hf O O O O O O O O O O Hf O O O O Hf Hf Hf Hf O O O O Hf O Hf O O Hf O O Ti O C Ti O Ti O O O Ti Ti O O O O O Ti O O O O C O O", "tags": "010011110010000101000110111100010010000011101100100010111111000110101101212112222211122112221222111211121121112222121111211121222112122222212111111111111111111111111111", "positions_angstrom": [[7.958, 3.794, 7.506], [6.217, 8.498, 9.838], [5.118, 6.359, 5.206], [9.864, 5.05, 5.955], [3.015, 9.437, 9.491], [0.66, 3.229, 9.648], [3.225, 4.215, 10.806], [7.168, 3.856, 12.189], [9.252, 0.925, 7.657], [0.346, 1.408, 5.524], [4.676, 3.931, 11.423], [6.62, 9.999, 7.52], [1.799, 3.466, 8.468], [5.679, 4.941, 7.294], [5.818, 0.955, 5.347], [0.734, 8.572, 13.08], [1.825, 1.175, 6.202], [7.173, 8.17, 11.108], [1.164, 7.209, 6.413], [4.845, 2.131, 5.897], [5.746, 4.946, 5.662], [6.17, 1.619, 11.258], [6.453, 3.646, 9.577], [1.703, 10.051, 6.207], [0.682, 3.041, 11.265], [1.084, 2.179, 14.296], [8.902, 8.867, 14.829], [7.355, 8.901, 14.375], [5.318, 7.782, 7.535], [0.31, 5.913, 6.987], [3.46, 8.271, 5.861], [2.185, 3.397, 11.734], [8.858, 8.914, 8.686], [5.643, 9.071, 8.469], [3.084, 8.186, 10.514], [2.117, 8.838, 8.286], [7.311, 4.863, 5.197], [4.976, 3.59, 5.145], [1.847, 2.175, 7.49], [2.095, 8.552, 6.687], [9.564, 7.526, 9.329], [0.36, 9.47, 11.787], [8.253, 0.813, 9.959], [9.296, 1.217, 6.028], [9.852, 8.08, 13.761], [3.2, 3.685, 9.248], [4.357, 10.012, 8.787], [9.771, 6.56, 8.012], [8.45, 7.288, 10.524], [6.4, 3.652, 7.978], [5.002, 7.804, 5.935], [8.697, 2.614, 5.452], [0.538, 7.345, 10.057], [8.28, 0.032, 5.478], [0.194, 0.009, 9.448], [8.353, 1.465, 12.625], [2.649, 5.715, 10.727], [9.183, 10.494, 8.926], [7.543, 0.731, 11.408], [1.536, 9.562, 14.086], [6.719, 10.214, 5.882], [3.318, 1.574, 5.624], [5.481, 2.404, 7.408], [0.484, 1.487, 11.636], [0.897, 0.164, 10.863], [8.514, 4.124, 6.009], [2.455, 0.145, 10.419], [6.064, 8.851, 5.258], [6.107, 3.256, 11.104], [6.412, 7.439, 12.317], [1.253, 4.799, 7.719], [1.918, 7.127, 10.923], [6.279, 2.368, 22.031], [8.678, 9.293, 19.644], [7.744, 2.365, 23.424], [8.568, 3.447, 14.913], [10.332, 4.061, 20.194], [1.026, 5.868, 22.034], [1.026, 9.372, 22.031], [1.029, 2.371, 22.04], [9.002, 9.381, 21.833], [3.79, 7.622, 23.79], [7.453, 0.562, 19.887], [2.939, 4.38, 18.724], [0.242, 5.923, 18.447], [6.596, 4.114, 23.853], [3.753, 9.382, 21.834], [0.703, 0.652, 18.428], [9.518, 10.36, 15.046], [3.788, 4.12, 23.8], [5.166, 7.616, 22.324], [7.748, 5.865, 23.422], [10.097, 9.378, 18.211], [1.351, 7.621, 23.843], [9.004, 2.369, 21.841], [5.16, 0.618, 22.323], [8.001, 3.703, 16.788], [6.286, 7.159, 16.031], [1.36, 0.619, 16.56], [10.41, 0.621, 22.326], [4.718, 0.6, 19.977], [4.174, 7.695, 16.617], [3.764, 9.168, 19.723], [6.601, 7.616, 23.849], [4.06, 5.917, 19.718], [6.177, 0.513, 18.277], [7.748, 9.37, 23.42], [3.784, 2.546, 19.679], [8.275, 5.6, 17.472], [10.031, 0.659, 20.15], [2.498, 5.868, 23.42], [6.276, 9.367, 22.034], [2.497, 2.369, 23.428], [9.036, 4.12, 23.797], [4.777, 6.022, 17.87], [1.344, 0.618, 23.852], [0.971, 4.137, 16.41], [2.241, 7.796, 16.945], [2.597, 7.344, 19.65], [6.134, 4.03, 16.29], [9.035, 0.618, 23.798], [10.158, 7.71, 20.226], [4.922, 4.131, 20.276], [9.005, 5.759, 19.621], [6.593, 0.618, 23.849], [10.048, 3.816, 12.124], [3.786, 0.621, 23.796], [1.348, 4.122, 23.855], [10.413, 7.621, 22.321], [8.634, 2.312, 19.699], [1.006, 7.843, 18.492], [10.412, 4.118, 22.329], [7.835, 4.111, 19.563], [9.003, 5.871, 21.837], [9.04, 7.622, 23.79], [3.756, 5.866, 21.837], [2.497, 9.373, 23.418], [3.753, 2.373, 21.842], [5.16, 4.114, 22.328], [2.773, 4.936, 13.894], [6.277, 5.864, 22.038], [0.953, 3.982, 18.423], [5.056, 7.638, 20.242], [7.484, 2.014, 17.81], [4.534, 4.134, 16.993], [1.9, 2.142, 19.135], [5.321, 0.815, 14.93], [5.962, 7.708, 14.128], [7.854, 7.404, 19.23], [1.951, 3.59, 15.036], [1.966, 9.765, 19.144], [4.837, 2.434, 18.027], [4.893, 1.01, 13.886], [7.618, 7.42, 17.246], [0.742, 0.482, 14.924], [4.518, 8.518, 14.801], [5.782, 0.634, 15.985], [7.508, 9.656, 11.719], [3.488, 3.138, 15.85], [9.958, 2.512, 18.081], [8.601, 3.195, 13.083], [1.57, 7.314, 12.507], [4.647, 9.295, 17.909], [4.683, 6.071, 13.674], [3.801, 5.737, 15.687], [3.77, 5.593, 14.373], [8.962, 7.953, 16.194], [7.339, 9.402, 17.93]]}, "structure_after_r2SCAN": {"cell_angstrom": [10.5, 10.5, 29.0], "elements": "O O O O Si O Si O O O O O Si O O Si Si Si O Si Si O O O Si O Si O O Si O O O Si O O O O O Si Si O O Si O O O O O Si Si O O O O O O Si Si O Si O O O Si Si O O Si O O Si O Hf Hf O O O O O O O O O O O O Hf O O Hf Hf O O O Hf Hf O O Hf O Hf Hf O Hf Hf Hf Hf O O Hf O Hf O O O O O O O O O O Hf O O O O Hf Hf Hf Hf O O O O Hf O Hf O O Hf O O Ti O C Ti O Ti O O O Ti Ti O O O O O Ti O O O O C O O", "tags": "010011110010000101000110111100010010000011101100100010111111000110101101212112222211122112221222111211121121112222121111211121222112122222212111111111111111111111111111", "positions_angstrom": [[7.958, 3.794, 7.506], [6.227, 8.501, 9.836], [5.118, 6.359, 5.206], [9.864, 5.05, 5.955], [3.015, 9.444, 9.486], [0.647, 3.231, 9.636], [3.229, 4.194, 10.786], [7.153, 3.827, 12.206], [9.252, 0.925, 7.657], [0.346, 1.408, 5.524], [4.668, 3.89, 11.416], [6.62, 9.999, 7.52], [1.799, 3.466, 8.468], [5.679, 4.941, 7.294], [5.818, 0.955, 5.347], [0.819, 8.473, 13.071], [1.825, 1.175, 6.202], [7.191, 8.166, 11.093], [1.164, 7.209, 6.413], [4.845, 2.131, 5.897], [5.746, 4.946, 5.662], [6.162, 1.594, 11.266], [6.46, 3.63, 9.581], [1.703, 10.051, 6.207], [0.664, 3.035, 11.25], [1.297, 1.969, 14.309], [9.028, 8.726, 14.849], [7.479, 8.763, 14.409], [5.318, 7.782, 7.535], [0.31, 5.913, 6.987], [3.46, 8.271, 5.861], [2.155, 3.429, 11.721], [8.858, 8.914, 8.686], [5.643, 9.071, 8.469], [3.096, 8.195, 10.508], [2.117, 8.838, 8.286], [7.311, 4.863, 5.197], [4.976, 3.59, 5.145], [1.847, 2.175, 7.49], [2.095, 8.552, 6.687], [9.575, 7.53, 9.321], [0.464, 9.458, 11.842], [8.241, 0.805, 9.958], [9.296, 1.217, 6.028], [9.932, 7.971, 13.725], [3.205, 3.634, 9.243], [4.357, 10.012, 8.787], [9.771, 6.56, 8.012], [8.475, 7.292, 10.526], [6.4, 3.652, 7.978], [5.002, 7.804, 5.935], [8.697, 2.614, 5.452], [0.556, 7.346, 10.04], [8.28, 0.032, 5.478], [0.176, -0.026, 9.487], [8.364, 1.444, 12.622], [2.696, 5.704, 10.637], [9.18, 10.493, 8.928], [7.54, 0.717, 11.408], [1.663, 9.371, 14.129], [6.719, 10.214, 5.882], [3.318, 1.574, 5.624], [5.481, 2.404, 7.408], [0.488, 1.483, 11.632], [0.916, 0.155, 10.879], [8.514, 4.124, 6.009], [2.461, 0.162, 10.4], [6.064, 8.851, 5.258], [6.104, 3.229, 11.103], [6.45, 7.388, 12.289], [1.253, 4.799, 7.719], [1.95, 7.1, 10.872], [6.446, 2.075, 22.034], [8.88, 9.03, 19.646], [7.911, 2.072, 23.427], [8.646, 3.335, 14.935], [10.51, 3.765, 20.189], [1.193, 5.575, 22.038], [1.194, 9.08, 22.034], [1.196, 2.078, 22.044], [9.169, 9.088, 21.837], [3.957, 7.329, 23.793], [7.655, 0.31, 19.889], [3.17, 4.075, 18.665], [0.473, 5.629, 18.471], [6.763, 3.821, 23.856], [3.92, 9.089, 21.838], [0.924, 0.362, 18.447], [9.671, 10.203, 15.114], [3.956, 3.827, 23.804], [5.333, 7.323, 22.328], [7.916, 5.572, 23.426], [10.307, 9.102, 18.216], [1.518, 7.328, 23.846], [9.172, 2.076, 21.845], [5.327, 0.325, 22.326], [8.124, 3.506, 16.826], [6.458, 6.978, 16.047], [1.603, 0.371, 16.59], [10.577, 0.328, 22.329], [4.923, 0.31, 20.002], [4.37, 7.453, 16.624], [3.976, 8.883, 19.73], [6.769, 7.323, 23.852], [4.248, 5.642, 19.723], [6.391, 0.269, 18.279], [7.916, 9.077, 23.423], [3.996, 2.237, 19.688], [8.495, 5.409, 17.46], [10.229, 0.369, 20.16], [2.666, 5.575, 23.423], [6.443, 9.074, 22.038], [2.664, 2.076, 23.432], [9.203, 3.827, 23.8], [4.95, 5.791, 17.885], [1.512, 0.325, 23.856], [1.154, 3.896, 16.413], [2.437, 7.528, 16.969], [2.791, 7.058, 19.678], [6.271, 3.826, 16.379], [9.203, 0.325, 23.802], [10.347, 7.425, 20.228], [5.099, 3.844, 20.276], [9.215, 5.507, 19.586], [6.76, 0.325, 23.852], [10.03, 3.792, 12.125], [3.954, 0.328, 23.8], [1.515, 3.829, 23.858], [10.581, 7.328, 22.324], [8.861, 2.038, 19.68], [1.217, 7.566, 18.509], [10.58, 3.825, 22.332], [8.06, 3.836, 19.424], [9.17, 5.578, 21.84], [9.208, 7.329, 23.794], [3.923, 5.573, 21.84], [2.665, 9.08, 23.422], [3.921, 2.08, 21.846], [5.328, 3.822, 22.332], [3.084, 4.651, 13.862], [6.444, 5.571, 22.041], [1.159, 3.674, 18.414], [5.251, 7.341, 20.246], [7.708, 1.744, 17.791], [4.646, 3.872, 17.045], [2.111, 1.862, 19.173], [5.463, 0.544, 14.937], [6.108, 7.544, 14.114], [8.049, 7.148, 19.249], [2.148, 3.374, 15.039], [2.179, 9.473, 19.166], [5.036, 2.111, 18.035], [4.979, 0.735, 13.913], [7.806, 7.208, 17.244], [0.911, 0.292, 14.977], [4.651, 8.293, 14.801], [5.983, 0.369, 15.968], [7.508, 9.642, 11.731], [3.656, 2.866, 15.881], [10.217, 2.185, 18.092], [8.593, 3.17, 13.089], [1.622, 7.216, 12.464], [4.855, 9.02, 17.92], [4.983, 5.813, 13.752], [3.969, 5.481, 15.704], [4.033, 5.324, 14.397], [9.131, 7.76, 16.173], [7.552, 9.147, 17.947]]}, "run_times": ["melt and quench of 2 cells with the learned potential PET-MAD, 64 runs (168 atoms): 2,254 to 6,858 s each on 4 vCPUs (AMD EPYC, Intel Xeon).", "r²SCAN relaxation, 124 runs (168 atoms): 97 to 1,110 s each on 16 vCPUs (AMD EPYC, Intel Xeon).", "HSE06 single point, 4 runs (168 atoms): 434 to 783 s each on 16 vCPUs (AMD EPYC, Intel Xeon)."]}